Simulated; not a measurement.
{"formula": "BeS", "space_group": "F-43m", "property": "a structure, formation energy and energy above competing phases from up to four learned potentials", "method": {"name": "a look by learned potentials, starting from the crystal as relaxed in r²SCAN", "program": "UPET 0.3.1; MACE 0.3.16; ASE 3.30", "run_in": "the learned potential PET-MAD", "as_run": ["Learned potentials relaxed the crystal again, with its symmetry kept, so the structure and all values here come from their relaxations and not from DFT's. They give no moments and no gap. This is PET-MAD's structure."], "in_general": "Up to four learned potentials, and not DFT, relax the crystal, its elements and its likeliest competing phases: PET-MAD 1.6 and PET-OMATPES, which learned r²SCAN, and PET-OMat and MACE-MPA-0, which learned PBE. The first that suits it gives the values. None has dispersion or tells magnetic orders apart. For nine in ten dense, nonmagnetic crystals, volume was within 1% of r²SCAN's, and energy above competing phases within 25 meV per atom. ASE relaxes each structure, and our own scripts compare their energies. A gas is taken as a solid, with a fixed correction to r²SCAN's gas in the potentials that learned that functional."}, "notes": ["potential | learned from | space group | volume (Å³ per atom) | formation energy (eV per atom) | height above the lowest mixture (meV per atom) | height above the formula's lowest other listed structure (meV per atom)", "Fixed settings of the potentials' relaxations of a crystal and its competing phases, unless a run says otherwise: BFGS moves the atoms and the cell together, in steps of up to 0.15 Å, until the forces are under 0.003 eV/Å or ten energies in a row lie within 0.04 meV per atom. It stops after 300 steps, or fewer in a cell of over 20 atoms, and has then settled only if its energy moved by under 2 meV per atom in the last fifth of those steps."], "values": {"volume_in_a_learned_potential_at_its_own_relaxed_structure_in_Å³_per_atom": 14.43, "formation_energy_in_a_learned_potential_at_its_own_relaxed_structures_in_eV_per_atom": -1.224, "energy_above_competing_phases_in_a_learned_potential_at_its_own_relaxed_structures_in_meV_per_atom": -1224}, "structure": {"cell": {"a": 4.869}, "sites": [["Be", "4a", 0, 0, 0], ["S", "4c", 0.25, 0.25, 0.25]], "relaxed_in": "r²SCAN", "starting_structure": "a measured one from the Crystallography Open Database"}, "notes_on_the_results": {"notes": ["Learned potentials relaxed the crystal again, with its symmetry kept, so the structure and all values here come from their relaxations and not from DFT's. They give no moments and no gap. This is PET-MAD's structure.", "Relaxed BeS: space group F-43m, 2 atoms in the primitive cell, 14.43 Å³ per atom, 2.36 g/cm³", "{\"group\": \"F-43m\", \"cell\": {\"a\": 4.869}, \"sites\": [[\"Be\", \"4a\", 0, 0, 0], [\"S\", \"4c\", 0.25, 0.25, 0.25]]}", "Neighbours: Be has 4 S at 2.11 Å [BeS₄ tetrahedron]. S has 4 Be at 2.11 Å. The shortest Be–Be distance is 3.44 Å.", "PET-MAD | r²SCAN | F-43m | 14.43 | −1.224 | −1224 | −2", "PET-OMATPES | r²SCAN | F-43m | 14.43 | −1.230 | −1230 | 0", "PET-OMat | PBE | F-43m | 14.50 | −1.069 | −1069 | −1", "MACE-MPA-0 | PBE | F-43m | 14.35 | −1.066 | −1066 | −1", "Each potential's energies are on its own scale. It relaxed the elements too, and the listed phases that were likeliest to compete: 3 other structures of this formula. In PET-MAD the energy above these competing phases is −1224 meV per atom, which is the height above the mixture. The crystal lies within 5 meV per atom of the lowest other listed structure in that potential, which counts as a tie.", "In each potential, the lowest mixture is 50% elemental Be (space group P6_3/mmc) and 50% elemental S (space group Fddd), by atoms. In PET-MAD, PET-OMATPES and PET-OMat, the formula's lowest other listed structure is BeS (structure by analogy, space group R3m). In MACE-MPA-0, it is BeS (structure by analogy, space group P6_3mc).", "Relaxing the crystal took 0 steps in PET-MAD, 0 steps in PET-OMATPES, 2 steps in PET-OMat and 2 steps in MACE-MPA-0."]}, "run_times": {"this_calculation": ["The learned potentials MACE-MPA-0, PET-MAD, PET-OMat and PET-OMATPES, relaxation in each, 7 runs: from 12 s (2 atoms) to 1.9 min (32 atoms) on 4 vCPUs, summing to 4.2 min."]}}